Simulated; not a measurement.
{"formula": "Ag2HgGeTe4", "space_group": "I-4", "property": "surface energy and band edges", "of": {"face": "(1 1 0)", "termination": "half a plane of AgHg, with Te at 0.11 Å beneath it as cut"}, "method": {"name": "r²SCAN+rVV10 on a slab", "program": "dft"}, "notes": ["The cut leaves half of one plane on each side, and a face that ends in a whole plane can have very different values.", "The cut breaks 7.1 Ag–Te (2.75 to 2.79 Å) and 3.6 Hg–Te (2.82 Å) bonds per nm², for the two new faces together.", "The slab is bare and stoichiometric. A learned potential (PET-OMat) chose its cut and starting positions, from which r²SCAN+rVV10 relaxed it, with its middle held.", "The values leave out spin–orbit coupling.", "The remaining notes are on the crystal's structure and ground state.", "r²SCAN+rVV10 puts Cu's and Ag's filled d levels too high, so such a compound's gap is typically 0.6 to 1.1 eV too narrow, and can close.", "With spin–orbit coupling a gap in r²SCAN+rVV10 is usually too narrow, so it needn't be nearer the real one than the gap without."], "caution": "Some of these results are doubtful; see the notes after them.", "structure": {"cell": {"a": 6.38, "c": 12.457}, "sites": [["Ag", "2a", 0, 0, 0], ["Ag", "2c", 0, 0.5, 0.25], ["Hg", "2b", 0, 0, 0.5], ["Ge", "2d", 0, 0.5, 0.75], ["Te", "8g", 0.2333, 0.2568, 0.8696]], "relaxed_in": "r²SCAN+rVV10", "starting_structure": "a calculated one, made by putting other elements into a structure from the Materials Project or the Crystallography Open Database and relaxing it with the learned potential PET-OMat", "slab": {"atoms": 80, "thickness_A": 22.6, "surface_cell": {"a": 9.02, "b": 12.46, "gamma": 90.0}}}, "values": {"surface_energy_J_per_m2": null, "ionisation_energy_eV": null, "electron_affinity_eV": null}, "ground_state": {"method": "r²SCAN+rVV10", "program": "dft", "energy_above_hull_meV_per_atom": 7, "magnetic_order": "none"}, "notes_on_the_results": {"notes": ["More than 3.5 Å below the face, neighbouring atoms move 0.5 Å against each other as the slab relaxes, so it may no longer be a piece of this crystal. So its figures are unreliable, and none is given as a value."], "on_the_method": {"known_error": "None applies, since it gives no value."}}, "run_times": {"this_property": ["The learned potential PET-OMat, first guess at the structure, which DFT may not use (8 atoms): 10 s on 4 vCPUs (AMD EPYC).", "The learned potential PET-OMat, screening and relaxations of candidate slabs, 5 runs (at most 128 atoms): from 60 s (1 face) to 3.1 min (14 faces) on 16 vCPUs, summing to 8.1 min.", "r²SCAN+rVV10 single point, 36 runs: from 12 s (24 atoms, 6 k-points, cell with vacuum) to 9.8 min (64 atoms, 36 k-points, cell with vacuum) on 16 vCPUs, summing to 68 min.", "r²SCAN+rVV10 single point, 5 runs (8 atoms): from 18 s (128 k-points) to 38 s (160 k-points) on 4 vCPUs (AMD EPYC), summing to 2.6 min.", "r²SCAN+rVV10 relaxation in a fixed cell, 9 runs (cell with vacuum): from 42 s (24 atoms, 9 k-points, 6 steps) to 4.2 min (80 atoms, 6 k-points, 8 steps) on 16 vCPUs (AMD EPYC), summing to 16 min.", "HSE06 single point with band energies, 2 runs (8 atoms, 75 k-points): 34 s (bands at 1 k-point) and 54 s (bands at 3 k-points) on 16 vCPUs (AMD EPYC).", "HSE06 single point (8 atoms, 75 k-points): 57 s on 16 vCPUs (AMD EPYC).", "r²SCAN+rVV10 single point with band energies (8 atoms, 75 k-points, bands at 1 k-point): 12 s on 4 vCPUs (AMD EPYC).", "r²SCAN+rVV10 single point with band energies, 3 runs (cell with vacuum): from 89 s (40 atoms, 16 k-points, bands at 17 k-points) to 4.4 min (80 atoms, 12 k-points, bands at 12 k-points) on 16 vCPUs (AMD EPYC), summing to 7.7 min.", "HSE06 single point, 2 runs (24 atoms, cell with vacuum): 2.0 min (6 k-points) and 2.6 min (9 k-points) on 16 vCPUs (AMD EPYC).", "Together these used 29 vCPU-hours.", "These runs were for 9 cuts of its faces together."]}}